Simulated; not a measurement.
{"formula": "Ca6Al3Si8N18", "space_group": "P1", "property": "Bader charges", "method": {"name": "r²SCAN, with Bader's analysis of the density", "program": "our DFT code", "known_error": "In our tests on over 100 crystals, our DFT code's and VASP's mean charges of an element differed by 0.01 e in the median, and by about 0.3 e at most, in perchlorates, where our DFT code's match a calculation with all the electrons."}, "notes": ["Sites are numbered by element in the order of the structure's list, and are given only where an element's atoms differ by 0.05 e or more.", "A Bader charge is not an oxidation state: in a salt it's usually smaller, and in an alloy it also counts how the atoms share the space.", "Our own script averages the atoms' charges, and gives any maximum of the density on a bond between two like atoms of a non-metal or metalloid to those atoms.", "The remaining notes are on the crystal's structure and ground state.", "Where the moments lie on non-metals, the gap in r²SCAN can be far narrower than a hybrid functional's.", "r²SCAN can choose the wrong magnetic order, or give one to a crystal that really has none."], "caution": "The crystal's structure or ground state is in some doubt; see the notes after the results.", "structure": {"cell": {"a": 7.537, "b": 7.527, "c": 7.605, "alpha": 81.16, "beta": 79.62, "gamma": 79.94}, "sites": [["Ca", "1a", 0, 0, 0], ["Ca", "1a", 0.0239, 0.0493, 0.4222], ["Ca", "1a", 0.3139, 0.3403, 0.3359], ["Ca", "1a", 0.3457, 0.3354, 0.7507], ["Ca", "1a", 0.5603, 0.7244, 0.7174], ["Ca", "1a", 0.6826, 0.7178, 0.1008], ["Al", "1a", 0.6532, 0.3245, 0.0482], ["Al", "1a", 0.7014, 0.3943, 0.4296], ["Al", "1a", 0.9696, 0.6712, 0.3855], ["Si", "1a", 0.0312, 0.4064, 0.085], ["Si", "1a", 0.0531, 0.7217, 0.7547], ["Si", "1a", 0.2889, 0.6688, 0.0483], ["Si", "1a", 0.3545, 0.7431, 0.4181], ["Si", "1a", 0.3869, 0.0535, 0.0838], ["Si", "1a", 0.6313, 0.0072, 0.3756], ["Si", "1a", 0.7046, 0.0661, 0.7573], ["Si", "1a", 0.9396, 0.3681, 0.7118], ["N", "1a", 0.0212, 0.4925, 0.8528], ["N", "1a", 0.1122, 0.563, 0.1859], ["N", "1a", 0.1222, 0.2461, 0.5928], ["N", "1a", 0.1276, 0.7362, 0.5222], ["N", "1a", 0.1775, 0.1993, 0.1039], ["N", "1a", 0.2117, 0.7779, 0.8592], ["N", "1a", 0.3374, 0.8291, 0.1817], ["N", "1a", 0.4539, 0.9015, 0.4809], ["N", "1a", 0.4714, 0.5275, 0.4581], ["N", "1a", 0.4852, 0.5232, 0.9946], ["N", "1a", 0.4921, 0.0422, 0.869], ["N", "1a", 0.5406, 0.1364, 0.1908], ["N", "1a", 0.6897, 0.146, 0.5263], ["N", "1a", 0.7924, 0.2317, 0.8441], ["N", "1a", 0.8112, 0.3886, 0.1865], ["N", "1a", 0.8315, 0.8774, 0.2895], ["N", "1a", 0.8405, 0.5076, 0.5455], ["N", "1a", 0.8418, 0.8579, 0.7967]], "relaxed_in": "r²SCAN", "starting_structure": "a calculated one from the Materials Project"}, "values": {"mean_charges_e": {"Ca": 1.51, "Al": 2.49, "Si": 3.16, "N": -2.33}, "charges_of_unlike_sites_e": {"Ca1": 1.51, "Ca2": 1.52, "Ca3": 1.48, "Ca4": 1.53, "Ca5": 1.52, "Ca6": 1.52, "N1": -2.41, "N2": -2.41, "N3": -1.74, "N4": -2.41, "N5": -2.35, "N6": -2.32, "N7": -2.39, "N8": -2.29, "N9": -2.31, "N10": -2.34, "N11": -2.33, "N12": -2.4, "N13": -2.4, "N14": -2.42, "N15": -2.41, "N16": -2.32, "N17": -2.29, "N18": -2.34}, "mean_basin_volumes_Å3": {"Ca": 12.3, "Al": 3.8, "Si": 3.3, "N": 16.9}}, "ground_state": {"method": "r²SCAN", "program": "our DFT code", "energy_above_hull_meV_per_atom": 87, "magnetic_order": "ferromagnetic", "kind_of_order_is_decided_in_this_method": false}, "notes_on_the_results": {"notes": ["The remaining notes are on the crystal's structure and ground state.", "The magnetic order is undecided, since the lowest states are too close to rank with confidence. The spins lie 7.5 Å or more apart and hardly couple, so they would be paramagnetic at all but the lowest temperatures.", "The gap depends on the order: in r²SCAN and on the same k-points, another state, with opposed spins and no net moment, has a gap that is 0.08 eV wider."]}, "run_times": {"this_property": ["Our DFT code, r²SCAN single point with Bader charges (35 atoms, 108 k-points, spin-polarised): 2.2 min on 16 vCPUs (AMD EPYC)."]}}